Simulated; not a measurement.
{"fragment": "Rh(hfac)(CO)2", "formula": "RhC7HO4F6", "covered_by": "hfac*, 1 in the cell, or 0.6 a nm²", "abbreviations": {"hfac": "hexafluoroacetylacetonate, C5HO2F6"}, "face": "Rh(111)", "about": "Part of a network of reactions for the thermal atomic layer deposition of Rh on itself. The slab was cut from the crystal at rev-vdW-DF2's lattice (a = 3.811 Å), and is 6.6 Å thick, with its lowest 50% of atoms held. In rev-vdW-DF2's tests of this slab with Cl, CO and an adatom, a finer k-mesh than the energies' moved an energy of adsorption by up to 0.01 eV (0.6%), a wider cell (where the site was the same) by 0.04 eV (2.1%), and more held layers by 0.06 eV (3.0%), where the percentages are of those energies' mean size. The clean slab has no moment in rev-vdW-DF2, but r²SCAN+rVV10 has a magnetic state that is 3 meV an atom lower, which isn't used.", "method": "Plane-wave PAW DFT in our DFT code. rev-vdW-DF2 made the structures and vibrations, from starts that learned potentials proposed, and r²SCAN+rVV10, optB88-vdW and RPBE are single points on those structures. optB88-vdW is close kin to rev-vdW-DF2, so their agreement shows little. RPBE has no dispersion, so it binds large fragments too weakly, to the slab and to each other. A star marks what is adsorbed. Energies are electronic, with no zero-point energy unless they say so. PET-MAD ran with D3 dispersion. The slab is Rh100, with its lowest 50 atoms held, in a cell of 1.57 nm² by 25 Å, with a dipole correction. Its k-mesh is 2×2 shifted for structures and 3×3 for energies, which are extrapolated from a Gaussian smearing of 0.2 eV. Each energy had a search for lower electronic states. rev-vdW-DF2's also tested for a magnet, and the other methods have spin only where it found one. In a bond or a structure the slab's atoms are marked (s) and the layer's (l), and z is from the slab's highest atom under the layer alone. Atoms count as bonded within 1.22 times the sum of their covalent radii plus 0.1 Å, and hollows of different stacking aren't told apart. Wavenumbers are with the slab held still, so by the reduced mass the stretch of a bond to one of its atoms is too low, by up to about half where that atom is much the lighter. The layer is held still too, so the stretch of a heavy atom's bond to one of its light atoms can be several times too low. The layer's copies are spectators, and whatever the equation names is added to them. Every structure has that same count, which stay whole on the slab but are arranged anew, and its energy is taken against the layer alone, as its own search arranged it, which needn't be the lowest way. What is added can squeeze the spectators into the rest of a small cell, which can cost more than on a wide face at this coverage. Only a metal atom that is added, bare or in a complex, may bond to spectators, and not if one of its ligands is their like. Any other bond to one counts as another species, and so as another step. Whether such a layer would form, or last at a process's temperature, isn't tested here.", "the_layer_alone_in_rev-vdW-DF2": {"copies_by_their_bonds": {"C to 1 Rh (×3); O to 1 Rh; O to 2 Rh": 1}}, "known_errors": ["Against 9 binding energies of H, O and small molecules on Ru, Rh and Ir, derived from measurements, the mean absolute error was 0.33 eV (29% of the mean size) in rev-vdW-DF2, 0.49 (43%) in r²SCAN+rVV10, 0.33 (29%) in optB88-vdW and 0.29 (25%) in RPBE. In rev-vdW-DF2, all of them were too strong. RPBE's error is mostly that of NH₃ and two alkanes, which it binds too weakly or not at all. In rev-vdW-DF2, 7 differences between them of over 0.2 eV (0.61 on average) were 25% off, and 100% had the right sign. So rev-vdW-DF2 missed our pass mark (0.2 eV and 25%, with differences under 50% off and 85% right in sign). Trends between faces are barely tested. No measured case had a halogen, a precursor or a large ligand, or was on Mo or a compound.", "In all 26 whole reactions that were checked against tabulated enthalpies (of metal halides, carbonyls and RuO₄), all four methods put the way from the gaseous precursor to the film too far uphill, by a mean 1.6 to 1.9 eV a molecule (47% to 57% of the mean size). Their spread doesn't show this error, and how it's shared among the steps is unknown.", "That check is of clean faces. Among spectators only two values were checked, water's binding among O on Ru and CO's barrier to burning among O on Rh (with 0.44 of a layer, against the measured 0.5), and the mean absolute error was 0.18 eV (20% of the mean size) in rev-vdW-DF2, 0.33 (37%) in r²SCAN+rVV10, 0.18 (21%) in optB88-vdW and 0.27 (30%) in RPBE. These are too few for a pass.", "A lower arrangement may exist. A fragment that is no step's reactant has seldom had such a start.", "Of 161 random states and tops on covered faces, a search twice as long from another seed found one lower by over 0.1 eV for 29 (18%), by 1.12 eV at most, and only a higher one for 25. It found one for 1 of the 2 that had none.", "In 14 random cases with no spin in the narrower cells, VASP's r²SCAN+rVV10 gave the saddles' heights over their two ends within 0.008 eV of this program's on average (1.0% of their mean size), and 0.04 eV at worst."], "search": "The learned potential PET-MAD relaxed 56 starts, and then 48 changes to the lowest. The starts brought the free molecule down onto the layer or into a hole in it, or took its poses from the clean face, so a lower form may lie behind a barrier. Another learned potential relaxed the lowest again. DFT relaxed 4 of the proposed structures.", "reaction": "Rh(hfac)(CO)2(g) → Rh(hfac)(CO)2*", "its_energy_eV": {"covered": {"rev-vdW-DF2": -3.24, "r²SCAN+rVV10": -4.13, "optB88-vdW": -3.34, "RPBE": 0.05, "range": "4.18 eV, 155% of their mean size (0.89 eV without RPBE)", "signs": "differ, but only by RPBE's"}, "clean": {"rev-vdW-DF2": -3.38, "r²SCAN+rVV10": -4.25, "optB88-vdW": -3.41, "RPBE": -0.41}}, "rise_from_the_clean_face_eV": {"rev-vdW-DF2": 0.14, "r²SCAN+rVV10": 0.12, "optB88-vdW": 0.07, "RPBE": 0.46, "range": "0.39 eV, 197% of their mean size (0.07 eV without RPBE)", "signs": "agree"}, "entrance": "PET-MAD pressed the molecule through the layer onto the slab and lifted it off in several ways, and DFT relaxed only the highest point of the lowest one or two, with the height of its centre held and springs that keep its bonds from stretching far, which can raise it. A point whose layer then moved by over 0.8 Å is passed over, so the easiest way in may be lower. It lay 3.1 Å from the slab, and at -0.54 eV against the free molecule in rev-vdW-DF2. So no clear barrier over the gas was seen, but the potential may hide one further in.", "in_rev-vdW-DF2": {"bonded": "Rh to 3 Rh; C to 1 Rh (×5); O to 1 Rh", "bonded_on_the_clean_face": "Rh to 3 Rh; C to 1 Rh (×5); O to 1 Rh", "bonds_to_the_slab_Å": {"Rh1–Rh(s)": [2.49, 2.66, 2.71], "C2–Rh(s)": [1.97], "C4–Rh(s)": [1.98], "O6–Rh(s)": [2.31], "C7–Rh(s)": [2.18], "C8–Rh(s)": [2.23], "C10–Rh(s)": [2.23]}, "own_bonds_Å": {"Rh1–C2": 2.03, "C2–O3": 1.18, "Rh1–C4": 2.04, "C4–O5": 1.17, "Rh1–O6": 2.13, "O6–C7": 1.35, "C7–C8": 1.45, "C8–C10": 1.48, "Rh1–O11": 2.07, "C10–O11": 1.34, "C10–C12": 1.55, "C12–F13": 1.35, "C12–F14": 1.36, "C12–F15": 1.35, "C7–C16": 1.54, "C16–F17": 1.35, "C16–F18": 1.36, "C16–F19": 1.35}, "bader_charge_e": -0.82, "bader_charges_e": {"Rh1": 0.67, "C2": 0.85, "O3": -1.07, "C4": 0.87, "O5": -1.05, "O6": -1.0, "C7": 0.56, "C8": -0.09, "C10": 0.6, "O11": -1.01, "C12": 1.75, "F13": -0.61, "F14": -0.64, "F15": -0.63, "C16": 1.76, "F17": -0.64, "F18": -0.63, "F19": -0.61}, "work_function_eV": {"the_layer_alone": 5.72, "with_it": 5.96}, "wavenumbers_cm-1": "46 54 62 67 68 73 83 88 99 116 133 154 160 180 209 210 215 228 231 272 295 339 359 378 391 396 399 440 460 467 477 485 502 509 557 572 602 631 652 718 768 802 894 980 1019 1068 1077 1095 1105 1156 1200 1223 1260 1384 1825 1855 3062", "to_the_nearest_spectators_Å": ["F17–F(l) 2.67"], "structure_Å": "Rh1 0.00 0.00 1.85; C2 1.41 -1.47 1.88; O3 1.98 -2.01 2.75; C4 -1.49 -1.40 1.95; O5 -1.97 -1.95 2.87; O6 1.67 1.32 1.97; C7 1.49 2.66 2.01; C8 0.23 3.37 1.97; H9 0.28 4.40 2.34; C10 -1.13 2.80 2.03; O11 -1.39 1.50 2.21; C12 -2.09 3.61 2.93; F13 -1.78 3.41 4.23; F14 -2.03 4.95 2.70; F15 -3.38 3.23 2.75; C16 2.60 3.28 2.88; F17 2.69 4.62 2.76; F18 3.82 2.77 2.58; F19 2.35 3.00 4.18; Rh(s) -0.14 1.05 -0.40; Rh(s) 1.25 -1.33 -0.08; Rh(s) -1.47 -1.30 -0.02; Rh(s) 2.55 1.07 -0.15; Rh(s) 1.23 3.40 -0.02; Rh(s) -1.48 3.36 -0.09; F(l) 0.82 6.42 3.43"}, "run_times": ["a search for a fragment's layers with the learned potential PET-MAD (184 atoms): 4,902 s on 16 vCPUs (AMD EPYC).", "anneals by molecular dynamics, and relaxations with a learned potential, and not DFT (114 atoms): 43 s on one shared H100.", "relaxations with a learned potential, and not DFT, 2 runs (114 to 133 atoms): 2 to 3 s each on one shared H100.", "rev-vdW-DF2 relaxation of a slab in our DFT code, 8 runs (114 to 133 atoms): 243 to 1,098 s each on 16 vCPUs (AMD EPYC, Intel Xeon).", "rev-vdW-DF2 single point on a slab in our DFT code, with a search for lower electronic states, 5 runs (114 to 133 atoms): 110 to 1,671 s each on 16 vCPUs (AMD EPYC, Intel Xeon).", "a search for a fragment's poses with the learned potential PET-MAD (119 atoms): 3,265 s on 16 vCPUs (Intel Xeon).", "a search for a fragment's poses among spectators with the learned potential PET-MAD (133 atoms): 1,728 s on 16 vCPUs (Intel Xeon).", "r²SCAN+rVV10 single point on a slab in our DFT code, with a search for lower electronic states, 4 runs (114 to 133 atoms): 604 to 981 s each on 16 vCPUs (AMD EPYC, Intel Xeon).", "optB88-vdW single point on a slab in our DFT code, with a search for lower electronic states, 4 runs (114 to 133 atoms): 203 to 484 s each on 16 vCPUs (AMD EPYC, Intel Xeon).", "RPBE single point on a slab in our DFT code, with a search for lower electronic states, 4 runs (114 to 133 atoms): 87 to 178 s each on 16 vCPUs (AMD EPYC, Intel Xeon).", "rev-vdW-DF2 force constants of an adsorbate by finite differences in our DFT code, 4 runs (133 atoms): 928 to 1,523 s each on 16 vCPUs (AMD EPYC, Intel Xeon).", "rev-vdW-DF2 relaxation with a molecule's height held in our DFT code, with the learned potential PET-MAD choosing the steps, 2 runs (133 atoms): 1,065 to 1,680 s each on 16 vCPUs (AMD EPYC, Intel Xeon).", "a run of our DFT code that needed more memory (133 atoms): 767 s on 16 vCPUs (Intel Xeon).", "rev-vdW-DF2 single point on a slab in our DFT code, with a search for lower electronic states (133 atoms): 531 s on 32 vCPUs (AMD EPYC)."]}